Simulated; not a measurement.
{"formula": "C8H14N2O9Sr", "space_group": "C2/c", "property": "spin–orbit splittings at the band edges", "method": {"name": "r²SCAN with spin–orbit coupling", "program": "dft", "known_error": "In our tests on 11 semiconductors with no atom heavier than tellurium, r²SCAN's split-off energies were typically 5% under the measured ones (in Carrier and Wei, arXiv:cond-mat/0403409), while its gaps are usually too narrow, and its spin splittings have had only one test against measurement (Sakano et al., arXiv:1205.3005)."}, "notes": ["The bands, and so the gap, were made self-consistent with spin–orbit coupling, with no atom moved.", "The crystal has an inversion, which with time reversal keeps every level twofold, so no band's spins are split.", "Coordinates of k are in the reciprocal axes of the conventional cell.", "The remaining notes are on the crystal's structure and ground state.", "The gap in r²SCAN+rVV10 is typically 20 to 30% too narrow, by our tests."], "caution": "The crystal's structure or ground state is in some doubt; see the notes after the results.", "values": {"r²SCAN_gap_without_the_coupling_eV": 4.92, "r²SCAN_gap_with_the_coupling_eV": 4.92, "valence_top_at": "zone-boundary point k = (1, 0, 0)", "conduction_bottom_at": "zone-boundary point k = (0.5, 0.5, 0)", "valence_spin_splitting_meV": 0, "valence_spin_splitting_coefficient_α_eV_Å": 0, "conduction_spin_splitting_meV": 0, "conduction_spin_splitting_coefficient_α_eV_Å": 0}, "structure": {"cell": {"a": 23.526, "b": 6.633, "c": 7.964, "beta": 100.95}, "sites": [["Sr", "4e", 0, 0.125, 0.25], ["C", "8f", 0.0912, 0.1765, 0.9411], ["C", "8f", 0.1375, 0.2603, 0.0839], ["C", "8f", 0.2142, 0.4284, 0.9738], ["C", "8f", 0.2267, 0.0767, 0.0717], ["O", "4e", 0, 0.5046, 0.25], ["O", "8f", 0.0406, 0.1687, 0.975], ["O", "8f", 0.0804, 0.2732, 0.4815], ["O", "8f", 0.1037, 0.1191, 0.8033], ["O", "8f", 0.1864, 0.4127, 0.446], ["N", "8f", 0.195, 0.2649, 0.0438], ["H", "8f", 0.011, 0.4066, 0.8474], ["H", "8f", 0.0873, 0.2227, 0.5986], ["H", "8f", 0.1175, 0.329, 0.4655], ["H", "8f", 0.1244, 0.4109, 0.1158], ["H", "8f", 0.1385, 0.1655, 0.1966], ["H", "8f", 0.2014, 0.0453, 0.5005], ["H", "8f", 0.2323, 0.0363, 0.2073]], "relaxed_in": "r²SCAN+rVV10", "starting_structure": "a measured one from the Crystallography Open Database"}, "ground_state": {"method": "r²SCAN+rVV10", "program": "dft", "energy_above_hull_meV_per_atom": 127, "magnetic_order": "none"}, "notes_on_the_results": {"notes": ["Without the coupling, neither edge is a threefold level that lies clear of the other bands, so no split-off energy is given.", "The remaining notes are on the crystal's structure and ground state.", "Its volume ends 5% smaller than in the measured structure from which it began."]}, "run_times": {"this_property": ["r²SCAN single point, 2 runs (68 atoms): 7 s (15 k-points) and 17 s (72 k-points) on 16 vCPUs (AMD EPYC).", "r²SCAN single point with band energies, 2 runs (68 atoms, 15 k-points): 14 s (bands at 24 k-points) and 24 s (bands at 49 k-points) on 16 vCPUs (AMD EPYC).", "r²SCAN+SOC single point with band energies (68 atoms, 15 k-points, with a search for the band edges over many further k-points): 25 s on 16 vCPUs (AMD EPYC).", "Together these used 23 vCPU-minutes."]}}